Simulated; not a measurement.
{"formula": "BaLa2In2O7", "space_group": "P4_2/mnm", "property": "point defect", "of": {"defect": "O vacancy", "site": ["O", "8j", 0.3136, 0.3136, 0.29]}, "method": {"name": "HSE06 supercell at one k-point, with the atoms held where r²SCAN left them after a search in PBEsol, and corrected for its size", "program": "VASP 6.6.1, with our DFT code for the band gap and the permittivities, and pydefect 0.10.1 for the correction", "known_error": "Seven anion vacancies' levels were 0.5 eV from measured ones on average."}, "notes": ["The remaining notes are on the crystal's structure and ground state.", "The gap in r²SCAN is typically 20 to 30% too narrow, by our tests."], "caution": "Some of these results are doubtful; see the notes after them.", "values": {"host_band_gap_eV": 4.08, "stable_charges": [2, 1, 0], "further_charges_may_be_stable": true, "transition_levels": [{"charges": "+2/+1", "above_valence_band_eV": 2.88, "below_conduction_band_eV": 1.2}, {"charges": "+1/0", "above_valence_band_eV": 3.33, "below_conduction_band_eV": 0.76}]}, "structure": {"cell": {"a": 5.942, "c": 20.798}, "sites": [["Ba", "4f", 0.2421, 0.2421, 0], ["La", "8j", 0.2257, 0.2257, 0.1846], ["In", "8j", 0.2424, 0.2424, 0.3989], ["O", "4e", 0, 0, 0.0914], ["O", "4e", 0, 0, 0.3679], ["O", "4g", 0.2969, 0.7031, 0], ["O", "8h", 0, 0.5, 0.1131], ["O", "8j", 0.3136, 0.3136, 0.29]], "relaxed_in": "r²SCAN", "starting_structure": "a measured one from the Crystallography Open Database"}, "ground_state": {"method": "r²SCAN", "program": "our DFT code", "energy_above_hull_meV_per_atom": 0, "magnetic_order": "none"}, "notes_on_the_results": {"notes": ["Charges from +2 to 0 were calculated, in a supercell of 96 atoms whose images lie 8.4 Å apart. There, at one mean-value k-point, away from Γ, VASP relaxed eight defect structures with PBEsol, and then, with r²SCAN, the best at each charge that the defect held. A relaxation stops, often at its first step in the second functional, once it is predicted to gain under 4 meV more in the first or 8 meV in the second, and that gain is counted. One that runs out of steps may have up to 50 meV left. The size correction (after Kumagai and Oba) uses a static permittivity of 22. Of three sites it is on the one that is lowest at a charge of +2, by 0.32 and 0.42 eV in PBEsol. Its other charges were started only there, and on another site its levels may differ. Of the five sites that O has, only three were calculated.", "VASP then ran HSE06 on three of the defect's structures and on the perfect cell, with the atoms held. Those are the states that were stable in r²SCAN or might become so, and the hybrid hasn't tested any other charge. The valence-band top is the perfect cell's highest level, moved by r²SCAN's step from its k-point to the true top, and the gap of 4.1 eV is HSE06's by our DFT code.", "As the Fermi level rises through the gap, the defect's charge seems to go from +2 to +1, then 0. (+2/+1) lies 2.88 eV above the valence-band top and 1.20 eV below the conduction-band bottom. (+1/0) lies 3.33 eV above the valence-band top and 0.76 eV below the conduction-band bottom. No negative state was found to be stable in the gap.", "Counting from the valence-band top, the study from r²SCAN's energies, in the same gap, has (+2/+1) at 2.79 eV; (+1/0) at 3.30 eV.", "At a charge of +2, its 3 nearest La (at first 2.31 to 2.52 Å away) move about 0.2 Å outwards, and its nearest In (at first 2.34 Å away) moves about 0.1 Å outwards. At a charge of +1, with one unpaired electron and 52% of the atoms' spin on three La and one In, its 3 nearest La (at first 2.31 to 2.52 Å away) move about 0.15 Å outwards, and its nearest In (at first 2.34 Å away) moves about 0.05 Å outwards. At a charge of 0, its 3 nearest La (at first 2.31 to 2.52 Å away) move about 0.1 Å outwards, and its nearest In (at first 2.34 Å away) moves about 0.25 Å inwards.", "No run was made at a negative charge, since the search stops where PBEsol shows no level of the defect's own for more electrons, so such a state isn't ruled out.", "The study in r²SCAN has these doubts, which the hybrid hasn't tested. A separate search, for the crystal's neutral vacancies, which our DFT code relaxed from a learned potential's guesses, found this defect lower, with a formation energy at the valence-band top of 0.98 eV at a charge of 0, though perhaps on another site. So a stable charge or a level may be missing or wrong here.", "HSE06 often makes so wide a gap too narrow, by a few tenths of an eV or, in the widest, by over 2 eV, so levels may lie further from one edge or both than is given, and one just inside the true gap may be missed."]}, "run_times": {"this_property": ["Our DFT code, r²SCAN single point (48 atoms, 16 k-points): 24 s on 4 vCPUs (AMD EPYC).", "Our DFT code, HSE06 single point with band energies (48 atoms, 16 k-points, bands at 1 k-point): 5.1 min on 32 vCPUs (AMD EPYC).", "Our DFT code, r²SCAN single point with band energies (48 atoms, 36 k-points, bands at 4 k-points): 16 s on 16 vCPUs (AMD EPYC).", "Our DFT code, r²SCAN DFPT Γ-point phonons, permittivity and Born charges with their ground state (48 atoms, 16 k-points, further k-points of its own for the field's response): 3.8 min on 16 vCPUs (AMD EPYC).", "pydefect, finite-size charge corrections, 10 runs: 2 to 4 s each on 4 vCPUs, summing to 29 s.", "Its runs, timed or not, include those on the perfect crystal, and the semilocal search for the defect's structures."]}}